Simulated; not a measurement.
{"formula": "MgZnO2", "space_group": "Pmc2_1", "property": "pair of antisites", "of": {"defect": "Mg and Zn on each other's sites", "charge": 0}, "method": {"name": "r²SCAN supercell, relaxed in a fixed cell", "program": "dft", "known_error": "It wasn't checked against measurement; in seven tests a larger cell changed it by up to 0.34 eV, and may change it by more where the two atoms aren't neighbours or leave their sites."}, "notes": ["Two nearby atoms of unlike elements, from among Mg and Zn, were exchanged in a supercell of 64 atoms that repeats every 10.0 Å, and all atoms were relaxed in the fixed cell.", "Only the neutral defect was calculated, though in a crystal with a gap a charged one may cost less.", "The remaining notes are on the crystal's structure and ground state.", "The gap in r²SCAN is typically 20 to 30% too narrow, by our tests."], "structure": {"cell": {"a": 3.265, "b": 5.614, "c": 5.153}, "sites": [["Mg", "2a", 0, 0.1706, 0], ["Zn", "2b", 0.5, 0.3329, 0.5002], ["O", "2a", 0, 0.1638, 0.6163], ["O", "2b", 0.5, 0.3324, 0.1146]], "relaxed_in": "r²SCAN", "starting_structure": "an ordered model of a disordered alloy, made by putting other elements into a structure from the Materials Project or the Crystallography Open Database and relaxing it with the learned potential PET-OMat"}, "values": {"energy_to_exchange_two_nearby_atoms_eV": 0.02}, "ground_state": {"method": "r²SCAN", "program": "dft", "energy_above_hull_meV_per_atom": 51, "magnetic_order": "none"}, "notes_on_the_results": {"notes": ["The cheapest pair is Mg–Zn (3.23 Å), whose exchange takes 0.02 eV.", "The mean distance to the atoms that were nearest to each site goes from 1.97 to 1.98 Å with Zn on Mg's site (4 O) and from 1.98 to 1.97 Å with Mg on Zn's site (4 O).", "The crystal's gap in r²SCAN is 2.66 eV, and the swap leaves no level deep in it, and no free electrons or holes.", "A learned potential (PET-OMat) gave DFT its first guesses, and found no other low minimum by pushing the atoms around this pair, leaving aside any in which it goes back. Also relaxed: Mg–Zn (3.18 Å), at the same energy; Mg–Zn (3.26 Å), at the same energy."]}, "run_times": {"this_property": ["The learned potential PET-OMat, relaxations of a supercell with an antisite pair (64 atoms, 3 defect positions): 20 s on 16 vCPUs (AMD EPYC).", "r²SCAN relaxation in a fixed cell, 4 runs (64 atoms, 2×2×2 k-mesh, 4 steps): 19 to 22 s each on 16 vCPUs (AMD EPYC), summing to 79 s.", "r²SCAN single point, 9 runs (64 atoms): from 20 s to 41 s (both of those: 2×2×2 k-mesh, spin-polarised) on 16 vCPUs (AMD EPYC), summing to 4.6 min.", "r²SCAN single point, 2 runs (8 atoms): 5 s (64 k-points) and 8 s (216 k-points) on 4 vCPUs (Intel Xeon).", "Together these used 1.7 vCPU-hours.", "Its runs, timed or not, include those on the perfect crystal."]}}